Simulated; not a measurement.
{"formula": "ZnS", "space_group": "P6_3mc", "property": "self-trapping of a carrier as a small polaron", "of": {"carrier": "electron"}, "method": {"name": "r²SCAN supercell at one k-point, searched from several distortions in PBEsol, with the carrier's self-interaction avoided by taking its energy from an orbital of the distorted, neutral cell and its forces from a run with a twentieth of it", "program": "VASP 6.6.1, with our DFT code for the permittivities", "known_error": "In 34 cases in oxides and halides, of which only three were free holes, it agreed with measurement on whether a carrier traps itself."}, "notes": ["Only a few of the crystal's bonds and sites were distorted, so a trap elsewhere isn't ruled out.", "The remaining notes are on the crystal's structure and ground state.", "The gap in r²SCAN is typically 20 to 30% too narrow, by our tests."], "caution": "Some of these results are doubtful; see the notes after them.", "structure": {"cell": {"a": 3.811, "c": 31.137}, "sites": [["Zn", "2a", 0, 0, 0], ["Zn", "2a", 0, 0, 0.2002], ["Zn", "2b", "1/3", "2/3", 0.1001], ["Zn", "2b", "1/3", "2/3", 0.4001], ["Zn", "2b", "1/3", "2/3", 0.8001], ["S", "2a", 0, 0, 0.0749], ["S", "2a", 0, 0, 0.2751], ["S", "2b", "1/3", "2/3", 0.1752], ["S", "2b", "1/3", "2/3", 0.475], ["S", "2b", "1/3", "2/3", 0.8751]], "relaxed_in": "r²SCAN", "starting_structure": "a measured one from the Crystallography Open Database"}, "values": {"trapping_energy_eV": 0.0}, "ground_state": {"method": "r²SCAN", "program": "our DFT code", "energy_above_hull_meV_per_atom": 0, "magnetic_order": "none"}, "notes_on_the_results": {"notes": ["The supercell has 180 atoms, and its images lie 11.4 Å apart. In that cell, at one mean-value k-point, away from Γ, VASP relaxed four starting distortions with PBEsol, in which none bound the electron, and then the likeliest of them with r²SCAN. In r²SCAN, at that k-point, the undistorted cell's lowest empty orbital is 55% on S and 45% on Zn, counting only what lies within spheres about the atoms, which would miss much of it if it is s-like.", "No self-trapped electron was found. From the likeliest starting structure it spread too far to count as localised in both functionals, even when the forces that it exerts on the atoms were artificially increased. So the trapping energy is given as 0. A large polaron, wider than the cell, isn't ruled out.", "A starting distortion around a single atom was calculated for Zn, and for no other element. A lower state may have been missed, since the starting structures covered three of the five sites of Zn.", "Another form of this crystal is 1 meV per atom lower, so this one may be unstable to a distortion that this supercell can't hold."]}, "run_times": {"this_property": ["Our DFT code, r²SCAN single point (20 atoms, 36 k-points): 9 s on 4 vCPUs (AMD EPYC).", "Our DFT code, r²SCAN DFPT Γ-point phonons, permittivity and Born charges with their ground state (20 atoms, 49 k-points, further k-points of its own for the field's response): 92 s on 16 vCPUs (AMD EPYC).", "pydefect, finite-size charge corrections: 6 s on 4 vCPUs (AMD EPYC)."]}}